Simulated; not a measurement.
{"formula": "Cu2ZrTeS2", "space_group": "C2/m", "property": "band gap", "method": {"name": "HSE06, without phonons or spin–orbit coupling, but for the values that name the coupling", "program": "dft", "known_error": "In our tests on nine compounds of Cu with an early transition metal, HSE06 was usually too wide, by 0.3 eV on average, and in two such oxides of Ag it was within 0.25."}, "notes": ["HSE06's band edges were sought on its k-mesh, at points where the ground state's bands lie at or near their edges, and where its own levels pointed to a narrower gap. So a place that symmetry doesn't fix is usually taken from those bands, and is only rough.", "The change that spin–orbit coupling makes to the gap is from HSE06 made self-consistent with it.", "Coordinates of k are in the reciprocal axes of the conventional cell."], "structure": {"cell": {"a": 19.519, "b": 3.905, "c": 7.324, "beta": 102.48}, "sites": [["Cu", "4i", 0.0468, 0, 0.163], ["Cu", "4i", 0.2902, 0, 0.5782], ["Zr", "4i", 0.3624, 0, 0.9624], ["Te", "4i", 0.2528, 0, 0.2208], ["S", "4i", 0.0747, 0, 0.8597], ["S", "4i", 0.4104, 0, 0.6835]], "relaxed_in": "r²SCAN", "starting_structure": "a calculated one from the Open Quantum Materials Database"}, "values": {"band_gap_eV": 0.7, "gap_type": "indirect", "valence_top_at": "Γ", "conduction_bottom_at": "zone-boundary point k = (0, 0, 0.5)", "least_direct_gap_eV": 0.96, "least_direct_gap_at": "near k = (0.37, 0, 0.07)", "band_gap_with_spin_orbit_eV": 0.64, "least_direct_gap_with_spin_orbit_eV": 0.91}, "ground_state": {"method": "r²SCAN", "program": "dft", "energy_above_hull_meV_per_atom": 52, "band_gap_eV": 0.29, "band_gap_with_spin_orbit_eV": 0.25, "magnetic_order": "none"}, "run_times": {"this_property": ["HSE06 single point with band energies, 5 runs (12 atoms): from 18 s (15 k-points, bands at 2 k-points) to 63 s (80 k-points, bands at 10 k-points) on 16 vCPUs (AMD EPYC), summing to 4.1 min.", "HSE06 single point (12 atoms, 80 k-points): 4.0 min on 16 vCPUs (AMD EPYC).", "HSE06+SOC single point with band energies (12 atoms, 15 k-points, bands at 2 k-points): 1.8 min on 16 vCPUs (AMD EPYC).", "Together these used 2.7 vCPU-hours."]}}